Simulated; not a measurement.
{"formula": "Ca5Pd2Au", "space_group": "I4/mcm", "property": "orbital make-up of the electronic states", "method": {"name": "r²SCAN, with Löwdin's projections of the states", "program": "our DFT code", "known_error": "In our tests on 61 crystals, our DFT code and VASP agreed within 0.05 eV on a centre and 1 point on a share nine times in ten, but another choice of orbitals often changes a share by 10 to 60% of itself, and typically moves a centre by 0.1 eV, or by 0.3 for an early metal's d and 0.7 for a metal's p."}, "notes": ["Our DFT code projects the states on free atoms' orbitals, made orthogonal by Löwdin's method, and our own script averages over energy, so counts and shares are approximate.", "A shell's centre is the mean energy of the middle 80% of its filled states, over all its element's atoms, and its marks are the means around their 10% and 90% points. Its count includes its share of the bonds, so a formally empty shell has one too.", "Energies are from the Fermi level, and states are counted down to −12 eV. A shell may have gaps between its marks, so its centre is a mean and needn't be a level. Weight in a distant band can pull a mark far out, and the centre too.", "Densities of states are of both spins, and are converged to about 5%, except beside narrow peaks and in dips. Those at the Fermi level are averaged over about 0.1 eV, so beside a steep edge they take in its tail.", "The empty d shell of Ca is projected on for the shares, and not for the counts.", "The d shell of Ca is wide enough to take in part of the neighbours' states, so its weight at the Fermi level can be too high.", "These states are calculated without spin–orbit coupling, which would split Au 5d."], "caution": "Some of these results are doubtful; see the notes after them.", "values": {"filled_shells": {"Pd 4d": {"electrons_per_atom": 9.7, "centre_eV": -3.01, "lower_mark_eV": -3.7, "upper_mark_eV": -2.3}, "Au 5d": {"electrons_per_atom": 9.9, "centre_eV": -4.56, "lower_mark_eV": -4.6, "upper_mark_eV": -4.5}}, "states_at_the_fermi_level_per_eV_per_atom": 0.61, "mean_states_per_eV_per_atom_in_ranges_from_the_fermi_level": {"−1.5 to 0 eV": 0.4, "−0.3 to 0 eV": 0.54, "0 to 0.3 eV": 0.58, "0 to 1.5 eV": 0.77}, "shares_at_the_fermi_level_percent": {"Ca 3d": 48, "Pd 4d": 4, "Au 5d": 1, "the rest": 47}, "states_at_the_fermi_level_per_eV_per_atom_of_its_element": {"Ca 3d": 0.47, "Pd 4d": 0.088, "Au 5d": 0.04}}, "structure": {"cell": {"a": 7.674, "c": 14.467}, "sites": [["Ca", "4c", 0, 0, 0], ["Ca", "16l", 0.1705, 0.6705, 0.1404], ["Pd", "8h", 0.3742, 0.8742, 0], ["Au", "4a", 0, 0, 0.25]], "relaxed_in": "r²SCAN", "starting_structure": "a calculated one from the Alexandria database"}, "ground_state": {"method": "r²SCAN", "program": "our DFT code", "energy_above_hull_meV_per_atom": 0, "magnetic_order": "none"}, "notes_on_the_results": {"notes": ["Within 1.5 eV of the Fermi level the density of states, per eV and atom and averaged over about 0.1 eV, is highest (1.26) at +1.30 eV. Within 1.5 eV of the Fermi level it is lowest (0.26) at −0.90 eV.", "The rest of the states lies in shells that aren't named, such as most elements' outer s, or in no orbital, as between the atoms. At the Fermi level it is so large that the named shells are a poor description. Most metals' empty p shells aren't projected on, so their neighbours' counts and shares take in part of that weight."]}, "run_times": {"this_property": ["Our DFT code, r²SCAN single point with density of states, 2 runs (16 atoms, 6×6×6 k-mesh, 10×10×10 k-mesh for the density of states): 43 to 46 s each on 16 vCPUs (AMD EPYC).", "Of these, the runs added for the analysis of the shells (methods run: r²SCAN) used 11 vCPU-minutes.", "Of these, the runs added for the analysis of the Fermi level (methods run: r²SCAN) used 12 vCPU-minutes.", "A calculation may also rest on runs that weren't added for it."]}}